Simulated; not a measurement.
{"material": "amorphous Y₅₃Hf₄₇ oxide", "family": "amorphous high-κ oxides", "design": {"base": "Y", "second": "Hf", "second_percent": 47, "third": null, "third_percent": 0, "fourth": null, "fourth_percent": 0, "nitrogen": 0}, "nominal_atomic_percent": {"Hf": 17.18, "O": 63.44, "Y": 19.38}, "method": "One cell of this glass, which learned potentials quenched from the melt and DFT then relaxed. One cell's values scatter about the glass's. Springs kept the hot anions from pairing. So fast a quench leaves more disorder than a real glass has, and the composition may really crystallise or unmix. VASP then calculated the cells in r²SCAN+rVV10 at one k-point, without spin. A cell counts as relaxed if no force is over 0.15 eV/Å. A learned potential proposes how the ions follow a strain or a field, and directions in which it slides are pinned. That can leave one cell's modulus a fifth too high. The moduli are Voigt's averages, an upper bound. Neighbours are counted within 1.32 times the cation's usual distance to its three nearest anions, and their means are over the cations. The mean bond length averages each kind of bond's median. The formation energy is from the elements' crystals and molecules, whose runs had their own cutoff and k-meshes, with no correction. The electrons' responses are plain r²SCAN's. The spectrum is of independent electrons on a finer mesh, with the empty bands raised by HSE06's shift. Tauc's line is fitted where α is 30,000 to 200,000 per cm, and no gap is given where it ends well below the cells' lowest transitions. The index is at 633 nm, from ε∞ in a finite field, with that spectrum's dispersion.", "check_against_measurements": {"summary": "Against measurements on dense films and bulk glasses of oxides and oxynitrides, this method's mean error, and its root-mean-square error in a change, were: density 1% low and 5% (45 cases); Young's modulus 18% low and 21% (29 cases); index 1% high and 3% (34 cases); dielectric constant κ 3% low and 37% (76 cases); Tauc gap 13% low and 23% (31 cases, and 1 with no value). Over amorphous materials of all sorts, they were 1% high and 2% for 50 bond lengths, and 1% high and 13% for 53 coordination numbers. No formation energy or thermal conductivity was compared.", "properties": {"density": {"bar": "met", "least_change_taken_as_resolved": "12%"}, "Young's modulus": {"bar": "missed, with an error in a change of 21% (23% among films), against a bar of 11% and 64% for predicting no change", "least_change_taken_as_resolved": "26%"}, "refractive index": {"bar": "missed, with an error in a change of 4.1% among films, against a bar of 3.5% and 19% for predicting no change", "least_change_taken_as_resolved": "7%"}, "dielectric constant κ": {"bar": "missed, with an error in a change of 37% (45% among films), against a bar of 15% and 90% for predicting no change", "least_change_taken_as_resolved": "57%"}, "Tauc gap": {"bar": "missed, with an error in a change of 23%, against a bar of 9% and 39% for predicting no change", "least_change_taken_as_resolved": "26%"}, "mean bond length": {"bar": "missed, with an error in a change of 2.7% among films, against a bar of 2% and 22% for predicting no change", "least_change_taken_as_resolved": "4%"}, "mean coordination number": {"bar": "missed, with an error in a change of 13% (15% among films), against a bar of 10% and 69% for predicting no change", "least_change_taken_as_resolved": "17%"}}}, "atoms_in_the_cell": {"Hf": 18, "O": 66, "Y": 20}, "density_g_per_cm3": 7.103, "youngs_modulus_gpa": 132.129, "mean_coordination": 6.316, "mean_bond_length_angstrom": 2.204, "formation_energy_ev_per_atom": -3.804, "static_dielectric_constant": 16.754, "refractive_index": 2.012, "tauc_gap_ev": 5.492, "bulk_modulus_gpa": 121.069, "shear_modulus_gpa": 50.121, "electronic_dielectric_constant": 3.934, "hse06_gap_between_levels_at_gamma_ev": 5.172, "failures": [], "structure_from_the_learned_potential": {"cubic_cell_side_angstrom": 11.245, "positions_angstrom": {"Hf": [[6.435, 0.042, 0.708], [2.667, 4.312, 0.935], [3.348, 5.891, 6.696], [0.6, 8.033, 7.229], [10.859, 4.786, 7.441], [8.43, 10.546, 3.211], [2.373, 3.201, 8.411], [4.343, 5.28, 3.759], [0.533, 10.294, 4.754], [5.581, 0.183, 8.781], [5.983, 0.253, 5.277], [6.342, 8.268, 4.674], [7.736, 3.73, 1.536], [6.853, 8.44, 9.348], [8.208, 3.529, 5.15], [3.941, 9.565, 10.853], [5.113, 2.274, 3.002], [6.709, 5.942, 6.674]], "O": [[8.663, 9.227, 9.074], [1.948, 1.284, 9.108], [10.483, 6.585, 3.091], [3.001, 2.443, 6.72], [6.063, 10.028, 10.337], [0.683, 0.677, 5.908], [2.83, 6.276, 4.858], [1.042, 3.086, 0.967], [3.976, 4.736, 8.283], [4.917, 9.654, 4.883], [7.198, 3.789, 10.583], [6.298, 9.67, 7.768], [4.029, 0.818, 4.063], [0.378, 9.222, 8.81], [7.472, 0.806, 10.175], [11.122, 6.557, 8.488], [8.768, 3.512, 3.249], [1.855, 9.35, 3.54], [5.061, 4.986, 5.755], [4.656, 0.686, 10.831], [10.528, 8.887, 0.449], [1.78, 9.529, 6.348], [7.582, 7.731, 11.12], [2.712, 10.581, 0.992], [2.639, 7.409, 7.805], [0.888, 0.542, 3.258], [7.651, 5.692, 1.282], [5.097, 7.363, 6.381], [7.517, 10.159, 5.062], [0.661, 3.438, 3.875], [5.323, 7.069, 3.362], [7.663, 7.736, 6.103], [3.831, 10.21, 8.933], [11.087, 6.458, 5.905], [4.708, 0.333, 6.808], [9.479, 3.104, 0.757], [3.06, 3.277, 10.33], [10.097, 6.111, 11.183], [10.251, 9.552, 3.437], [9.257, 0.925, 3.71], [1.608, 5.532, 10.888], [9.381, 4.335, 8.92], [7.815, 8.272, 3.223], [6.373, 2.242, 4.835], [4.492, 5.287, 0.321], [5.012, 7.757, 10.317], [6.427, 2.088, 1.304], [9.813, 0.512, 8.471], [0.056, 0.43, 0.351], [10.427, 9.207, 6.139], [1.649, 4.749, 6.935], [2.692, 5.432, 2.542], [2.472, 8.188, 10.836], [3.778, 3.378, 4.157], [7.971, 5.492, 5.11], [3.743, 2.575, 1.491], [5.147, 9.421, 1.358], [8.276, 10.584, 1.182], [9.832, 3.545, 6.222], [7.232, 0.879, 7.06], [0.456, 3.494, 8.777], [5.866, 4.196, 2.799], [6.28, 0.128, 2.953], [6.97, 6.526, 8.571], [5.576, 2.239, 8.727], [7.135, 3.919, 7.054]], "Y": [[5.127, 2.897, 6.679], [9.521, 10.747, 10.504], [5.201, 2.957, 10.773], [2.195, 1.307, 0.029], [0.902, 5.547, 4.007], [0.696, 0.04, 7.961], [10.659, 2.218, 2.53], [10.959, 4.135, 10.754], [5.848, 7.09, 1.136], [3.946, 9.289, 6.949], [8.539, 10.296, 7.182], [0.653, 10.062, 1.693], [3.468, 6.343, 9.903], [8.167, 5.65, 10.184], [9.484, 7.505, 4.79], [9.226, 7.421, 1.511], [0.398, 7.544, 10.39], [8.056, 2.431, 8.684], [3.79, 10.163, 2.988], [2.074, 2.012, 4.737]]}}, "structure_relaxed_by_dft": {"cubic_cell_side_angstrom": 11.223, "positions_angstrom": {"Hf": [[6.423, 0.037, 0.705], [2.66, 4.302, 0.937], [3.359, 5.894, 6.69], [0.591, 8.025, 7.214], [10.841, 4.775, 7.424], [8.395, 10.521, 3.203], [2.371, 3.203, 8.393], [4.337, 5.275, 3.754], [0.514, 10.281, 4.744], [5.567, 0.19, 8.771], [5.969, 0.253, 5.272], [6.322, 8.252, 4.682], [7.709, 3.729, 1.534], [6.831, 8.42, 9.318], [8.202, 3.494, 5.144], [3.938, 9.542, 10.836], [5.102, 2.271, 2.996], [6.712, 5.918, 6.657]], "O": [[8.646, 9.196, 9.04], [1.962, 1.288, 9.098], [10.47, 6.587, 3.074], [2.984, 2.441, 6.695], [6.045, 9.999, 10.312], [0.669, 0.686, 5.898], [2.823, 6.261, 4.859], [1.037, 3.076, 0.973], [3.99, 4.722, 8.263], [4.9, 9.64, 4.887], [7.189, 3.778, 10.573], [6.274, 9.657, 7.742], [4.032, 0.811, 4.058], [0.362, 9.22, 8.794], [7.426, 0.791, 10.132], [11.09, 6.546, 8.471], [8.749, 3.491, 3.238], [1.841, 9.322, 3.542], [5.059, 4.981, 5.734], [4.649, 0.681, 10.825], [10.506, 8.878, 0.433], [1.764, 9.522, 6.334], [7.567, 7.722, 11.092], [2.71, 10.555, 0.998], [2.623, 7.408, 7.801], [0.895, 0.542, 3.245], [7.644, 5.695, 1.291], [5.088, 7.348, 6.384], [7.497, 10.13, 5.056], [0.661, 3.438, 3.854], [5.312, 7.062, 3.366], [7.658, 7.716, 6.1], [3.807, 10.198, 8.925], [11.069, 6.448, 5.896], [4.695, 0.353, 6.801], [9.457, 3.101, 0.746], [3.054, 3.288, 10.315], [10.08, 6.101, 11.161], [10.225, 9.537, 3.416], [9.244, 0.912, 3.741], [1.605, 5.516, 10.862], [9.359, 4.335, 8.884], [7.795, 8.271, 3.217], [6.367, 2.239, 4.812], [4.49, 5.276, 0.333], [5.003, 7.742, 10.286], [6.424, 2.076, 1.306], [9.783, 0.521, 8.453], [0.058, 0.427, 0.344], [10.395, 9.188, 6.121], [1.656, 4.752, 6.951], [2.694, 5.436, 2.537], [2.467, 8.163, 10.832], [3.775, 3.369, 4.153], [7.989, 5.47, 5.101], [3.732, 2.567, 1.488], [5.147, 9.392, 1.356], [8.273, 10.577, 1.174], [9.831, 3.511, 6.209], [7.218, 0.885, 7.03], [0.447, 3.466, 8.754], [5.861, 4.194, 2.786], [6.269, 0.112, 2.942], [6.955, 6.502, 8.549], [5.548, 2.239, 8.707], [7.129, 3.896, 7.019]], "Y": [[5.106, 2.887, 6.66], [9.516, 10.708, 10.476], [5.191, 2.956, 10.751], [2.194, 1.305, 0.042], [0.905, 5.545, 3.988], [0.7, 0.056, 7.95], [10.632, 2.218, 2.521], [10.939, 4.12, 10.726], [5.836, 7.069, 1.138], [3.927, 9.285, 6.946], [8.525, 10.274, 7.163], [0.648, 10.037, 1.695], [3.463, 6.324, 9.884], [8.153, 5.638, 10.166], [9.461, 7.48, 4.778], [9.198, 7.426, 1.501], [0.398, 7.531, 10.366], [8.058, 2.415, 8.655], [3.781, 10.129, 2.985], [2.064, 2.007, 4.717]]}}, "run_times": ["melt and quench on the learned potential PET-MAD-S 1.6 (with VASP's single points, to correct its pressure), 6 runs (96 to 104 atoms): 7,517 to 14,075 s each on 4 vCPUs (AMD EPYC).", "r²SCAN+rVV10 relaxation in VASP, 6 runs (96 to 104 atoms): 534 to 1,847 s each on 16 vCPUs (AMD EPYC).", "r²SCAN response to a field in VASP, 4 runs (101 to 104 atoms): 2,199 to 3,174 s each on 16 vCPUs (AMD EPYC).", "r²SCAN+rVV10 force constants in VASP, 4 runs (101 to 104 atoms): 855 to 1,377 s each on 16 vCPUs (AMD EPYC).", "r²SCAN+rVV10 elastic constants in VASP, 6 runs (96 to 104 atoms): 1,098 to 2,116 s each on 16 vCPUs (AMD EPYC, Intel Xeon).", "HSE06 levels in VASP, 4 runs (101 to 104 atoms): 372 to 574 s each on 16 vCPUs (AMD EPYC).", "r²SCAN optical spectrum in VASP, 4 runs (101 to 104 atoms): 702 to 1,374 s each on 16 vCPUs (AMD EPYC, Intel Xeon)."]}